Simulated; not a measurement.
{"formula": "Ag2BiAlS4", "space_group": "Pmn2_1", "property": "refractive index and optical absorption", "method": {"name": "r²SCAN with spin–orbit coupling, by independent particles, with the shift that would give HSE06's gap without the coupling, and without excitons, local fields or phonons", "program": "dft", "known_error": "In our tests it missed 15 measured gaps of compounds of Tl, Pb or Bi by 0.4 eV on average, mostly too low, and eight refractive indices were 4% too high."}, "notes": ["Each transition is smeared by 0.1 eV, which limits how well an onset is placed.", "The remaining notes are on the crystal's structure and ground state.", "r²SCAN puts Cu's and Ag's filled d levels too high, so such a compound's gap is typically 0.6 to 1.1 eV too narrow, and can close.", "With spin–orbit coupling a gap in r²SCAN is usually too narrow, so it needn't be nearer the real one than the gap without."], "structure": {"cell": {"a": 8.925, "b": 6.715, "c": 6.375}, "sites": [["Ag", "4b", 0.2522, 0.1902, 0], ["Bi", "2a", 0, 0.2893, 0.4774], ["Al", "2a", 0, 0.6643, 0.9981], ["S", "2a", 0, 0.3439, 0.8862], ["S", "2a", 0, 0.6601, 0.3584], ["S", "4b", 0.2065, 0.8218, 0.8936]], "relaxed_in": "r²SCAN", "starting_structure": "a calculated one from the Alexandria database"}, "values": {"refractive_index_at_long_wavelengths": 2.67, "electronic_permittivity": 7.16, "refractive_index_at_589_nm": 3.34, "refractive_index_at_589_nm_by_polarisation": {"along a": 3.95, "along b": 2.87, "along c": 3.19}, "birefringence_at_long_wavelengths": 0.381, "birefringence_at_589_nm": 1.074, "abbe_number": null, "onset_of_direct_absorption_at_1_per_μm_eV": 1.99, "onset_above_band_gap_eV": 0.27, "onset_of_direct_absorption_at_10_per_μm_eV": 2.22, "direct_absorption_at_589_nm_per_μm": 5.2, "efficiency_of_an_ideal_solar_cell_0.5_μm_thick_by_direct_absorption_percent": 18.9}, "ground_state": {"method": "r²SCAN", "program": "dft", "energy_above_hull_meV_per_atom": 56, "magnetic_order": "none"}, "notes_on_the_results": {"notes": ["Every transition is moved up by 0.62 eV, which without the coupling would make the least direct gap 2.27 eV, as in HSE06. The coupling narrows r²SCAN's least direct gap by 0.27 eV, to 1.37 eV, which the shift makes 1.99 eV. It narrows r²SCAN's band gap by 0.26 eV, and the same change turns the 1.98 eV in HSE06 into 1.72 eV.", "The absorption at 589 nm is rough: near that height above the edge, a sum on this k-mesh without the coupling is up to 100% off the converged absorption.", "Some polarisation reaches 1 per μm at 1.99 eV, and at 2.07 eV all of them do, a spread of 0.08 eV. By axis, it is first reached at 1.99 eV along a, 2.07 eV along b and 2.02 eV along c.", "Up to 9 eV, the mean ε₂, smoothed, has peaks of 5.2 at 2.8 eV, 6.7 at 4.3 eV and 6.8 at 5.9 eV.", "Light of 589 nm lies above the direct gap, so the index there is the real part of a complex one, which we haven't tested and which can change fast with the wavelength. The mean index doesn't rise from 656 nm to 486, where it is 3.10 and 3.06, so it has no Abbe number.", "The mean indices, the absorption, its onsets and the efficiency are from n and k averaged over the three principal polarisations, whose permittivities are the eigenvalues of the complex tensor. The electronic permittivity is the mean of those eigenvalues in the static limit, and so needn't be the mean index squared. At 589 nm the three polarisations have indices of 2.87, 3.19 and 3.95, and coefficients 4πk/λ of 1.4, 2.3 and 12 per μm. Where the polarisations differ much, a real film or powder can be far from their mean, depending on its grains' size and orientation.", "Sunlight (AM1.5G) offers 21.9 mA/cm² above the band gap of 1.72 eV, of which a film 500 nm thick on a mirror, with no reflection at its front, absorbs 14.6 by direct transitions. With only the radiative loss of a perfect absorber with that gap, a film's efficiency would be 18.9%.", "Without the coupling, by the same functional and shift, absorption would reach 1 per μm at 2.43 eV, which is 0.45 eV above its band gap of 1.98 eV; the spread between polarisations would be 0.23 eV; the index at 589 nm would be 2.85; a film's efficiency would be 11.4%."]}, "run_times": {"this_property": ["r²SCAN single point (16 atoms, 24 k-points): 14 s on 4 vCPUs (AMD EPYC).", "HSE06 single point with band energies (16 atoms, 54 k-points, bands at 9 k-points): 1.8 min on 16 vCPUs (AMD EPYC).", "r²SCAN+SOC single point with band energies (16 atoms, 24 k-points, with a search for the band edges over many further k-points): 25 s on 16 vCPUs (AMD EPYC).", "r²SCAN+SOC single point with independent-particle optics (16 atoms, 54 k-points, 1,458-point k-mesh for the optics, 142 empty bands): 31 min on 32 vCPUs (AMD EPYC).", "r²SCAN single point with independent-particle optics (16 atoms, 54 k-points, 1,458-point k-mesh for the optics, 71 empty bands): 5.2 min on 16 vCPUs (AMD EPYC).", "r²SCAN single point with independent-particle optics (16 atoms, 54 k-points, 71 empty bands): 12 min on 4 vCPUs (AMD EPYC).", "Together these used 19 vCPU-hours."]}}